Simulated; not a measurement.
{"formula": "Zn2V2O7", "space_group": "C2/m", "property": "surface energy and band edges", "of": {"face": "(1 1 0)", "termination": "O, with O at 0.16 Å and Zn at 0.55 Å beneath it as cut"}, "method": {"name": "r²SCAN on a slab, with HSE06 for the band edges that are marked so", "program": "dft", "known_error": "In our tests on ten faces, ionisation energies were on average 0.4 eV off in HSE06 and 0.8 in r²SCAN, and up to 1.1 and 1.7 too low (MgO), and seven faces' affinities 0.3 and 0.4 eV off on average, and up to 0.9 and 1.2; the surface energy is untested."}, "notes": ["The cut breaks 15.2 Zn–O (2.06 to 2.33 Å) and 7.6 V–O (2.49 Å) bonds per nm², for the two new faces together.", "The slab is bare and stoichiometric. A learned potential (PET-OMat) chose its cut and starting positions, from which r²SCAN relaxed it, with its middle held. A reconstruction may have been missed.", "The remaining notes are on the crystal's structure and ground state.", "In our tests on thirteen oxides of pentavalent V, the gap in r²SCAN was from 13% narrower than the measured one to 30% wider, and more often wider."], "caution": "Some of these results are doubtful; see the notes after them.", "structure": {"cell": {"a": 6.576, "b": 8.436, "c": 4.98, "beta": 105.38}, "sites": [["Zn", "4g", 0, 0.3145, 0], ["V", "4i", 0.2353, 0, 0.4005], ["O", "2c", 0, 0, 0.5], ["O", "4i", 0.4223, 0, 0.7234], ["O", "8j", 0.2224, 0.1672, 0.2091]], "relaxed_in": "r²SCAN", "starting_structure": "a calculated one from the Materials Project", "slab": {"atoms": 44, "thickness_A": 20.3, "surface_cell": {"a": 4.98, "b": 5.35, "gamma": 80.6}}}, "values": {"surface_energy_J_per_m2": 0.49, "ionisation_energy_eV": 7.52, "electron_affinity_eV": 5.12, "ionisation_energy_hse06_eV": 8.3, "electron_affinity_hse06_eV": 4.72, "gap_at_face_eV": 2.4, "tensile_surface_stress_averaged_over_directions_N_per_m": 2.5, "outer_atoms_move_out_from_slab_middle_A": {"O": 0.01}}, "ground_state": {"method": "r²SCAN", "program": "dft", "energy_above_hull_meV_per_atom": 23, "magnetic_order": "none"}, "notes_on_the_results": {"notes": ["The surface stress isn't converged with thickness: a thinner slab gives 2.9 N/m.", "The remaining notes are on the crystal's structure and ground state.", "The crystal lies 23 meV per atom above another structure of this formula, one from the Materials Project in space group C2/c."]}, "run_times": {"this_property": ["The learned potential PET-OMat, first guess at the structure, which DFT may not use (11 atoms): 8 s on 4 vCPUs (Intel Xeon).", "The learned potential PET-OMat, screening and relaxations of candidate slabs, 3 runs (at most 128 atoms): from 1.8 min (1 face) to 9.0 min (14 faces) on 16 vCPUs, summing to 13 min.", "r²SCAN relaxation in a fixed cell, 5 runs (cell with vacuum): from 15 s (33 atoms, 12 k-points, 5 steps) to 56 s (110 atoms, 6 k-points, 6 steps) on 16 vCPUs, summing to 2.7 min.", "r²SCAN relaxation in a fixed cell (66 atoms, 6 k-points, cell with vacuum, 8 steps): 60 s on 4 vCPUs (AMD EPYC 9R45).", "r²SCAN single point, 6 runs (cell with vacuum): from 11 s (33 atoms, 20 k-points) to 84 s (110 atoms, 9 k-points) on 16 vCPUs, summing to 2.9 min.", "r²SCAN single point, 6 runs: from 9 s (11 atoms, 96 k-points) to 43 s (66 atoms, 9 k-points, cell with vacuum) on 4 vCPUs, summing to 1.9 min.", "r²SCAN single point with band energies, 3 runs (cell with vacuum): from 28 s (44 atoms, 20 k-points, bands at 38 k-points) to 78 s (110 atoms, 9 k-points, bands at 17 k-points) on 16 vCPUs (AMD EPYC), summing to 2.4 min.", "r²SCAN single point with band energies, 2 runs (11 atoms, bands at 1 k-point): 6 s (75 k-points) and 8 s (80 k-points) on 4 vCPUs (AMD EPYC).", "HSE06 single point with band energies (11 atoms, 80 k-points, bands at 3 k-points): 17 s on 16 vCPUs (AMD EPYC).", "HSE06 single point, 3 runs (cell with vacuum): from 5.5 min (33 atoms, 9 k-points) to 2.2 h (66 atoms, 4 k-points) on 16 vCPUs, summing to 2.4 h.", "Together these used 45 vCPU-hours.", "These runs were for 3 cuts of its faces together."]}}